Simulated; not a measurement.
{"formula": "YCu3Au2", "space_group": "P6/mmm", "property": "plasma frequency and Fermi velocity", "method": {"name": "r²SCAN", "program": "The DFT code and BoltzTraP2 26.3.1", "known_error": "In our tests on 28 metals, its plasma frequencies missed the measured ones by 13% in the median and were mostly too high, most of all in the magnets Fe and FeSn, at 1.7 and 2.6 times the measured."}, "notes": ["BoltzTraP2 interpolated the bands from 407 irreducible k-points. The sums over the Fermi surface are at 300 K, without spin–orbit coupling. The plasma frequency is Drude's, unscreened. All electrons are taken to have one mean free path λ, which isn't calculated. Correlations that make electrons heavier are left out."], "structure": {"cell": {"a": 5.188, "c": 4.325}, "sites": [["Y", "1a", 0, 0, 0], ["Cu", "3g", 0.5, 0, 0.5], ["Au", "2c", "1/3", "2/3", 0]], "relaxed_in": "r²SCAN", "starting_structure": "a calculated one from the Alexandria database"}, "values": {"plasma_frequency_eV": 5.9, "rms_fermi_velocity_1e5_m_per_s": 7.75, "resistivity_times_mean_free_path_1e-16_ohm_m2": 11.4, "lowest_plasma_frequency_eV": 5.02, "highest_plasma_frequency_eV": 7.35, "resistivity_times_mean_free_path_along_best_axis_1e-16_ohm_m2": 7.88, "resistivity_times_mean_free_path_along_worst_axis_1e-16_ohm_m2": 14.8}, "ground_state": {"method": "r²SCAN", "program": "dft", "energy_above_hull_meV_per_atom": 84, "magnetic_order": "none"}, "notes_on_the_results": {"notes": ["The plasma frequency is 5.02 eV in the ab plane and 7.35 along c, with a root mean square of 5.90. On their own k-mesh, these sums have 0.37 states per eV and atom at the Fermi level.", "The resistivity times λ is 14.8 × 10⁻¹⁶ Ω m² in the ab plane and 7.88 along c, with a harmonic mean of 11.4."]}, "run_times": {"this_property": ["r²SCAN single point with band energies, 4 runs (6 atoms, 576 k-points): from 9 s (bands at 72 k-points) to 25 s (bands at 320 k-points) on 4 vCPUs (AMD EPYC), summing to 70 s.", "r²SCAN single point with band energies (6 atoms, 576 k-points, bands at 407 k-points): 8 s on 16 vCPUs (AMD EPYC).", "BoltzTraP2, band interpolation and Boltzmann transport, 3 runs (6 atoms, 4 bands): from 10 s (72 irreducible k-points) to 12 s (407 irreducible k-points) on 4 vCPUs (AMD EPYC), summing to 32 s.", "Together these used 8.9 vCPU-minutes."]}}